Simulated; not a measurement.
{"material": "perovskite SrTiO₃ with 7 Hf for Ti in 8 formula units, with its cations in a quasi-random order, stress-free", "wanted": "its permittivity, soft modes and gap, as a capacitor's dielectric", "series": ["perovskite SrTiO₃ with 7 M for Ti in 8 formula units, with its cations in a quasi-random order, stress-free: M changes", "perovskite SrTiO₃ with n times 1 Hf for Ti, with its cations in a quasi-random order, stress-free: the share changes", "perovskite ATiO₃ with 7 Hf for Ti in 8 formula units, with its cations in a quasi-random order, stress-free: A changes"], "method": "Plane-wave PAW DFT in VASP 6.6.1 (a patched build, r10), at 0 K and without spin, in a neutral periodic cell, Sr₈TiHf₇O₂₄. It has a cutoff of 600 eV, mostly the GW potentials, a correction for Pulay stress, and 8 k-points, moved a quarter of a step off Γ. Its cations' order is the one in that cell whose pair correlations are nearest to a random alloy's. The learned potential PET-MAD searched for distortions from 34 shaken starts, and PBEsol relaxed its lowest minimum. Each functional relaxed the atoms and the lattice itself, and went on downhill wherever a vibration at Γ was unstable, alone or with a strain, whose stiffness was taken from the learned potential. So only distortions with this cell's period were tried. Force constants are by central differences: along all 117 directions in PBEsol, and along the soft and polar ones (26 in r²SCAN+rVV10 and 25 in the LDA) in the others, with PBEsol's between the rest. Optical permittivities and Born charges are by perturbation theory, which VASP doesn't have for meta-GGAs. So each permittivity that is labelled r²SCAN+rVV10 has that functional's structure and forces, but PBEsol's optical part and Born charges on that structure. For fields of 1 MV/cm, the atoms are relaxed at fixed strain under the field's forces on their zero-field Born charges, with the symmetry that the field leaves. Gaps are on a finer mesh through Γ. A hybrid's is for the r²SCAN+rVV10 structure, as PBEsol's gap there plus the hybrid's change from it on a coarse mesh. The dielectric-dependent hybrid is PBE0 with its share of exact exchange set to 1 over PBEsol's mean optical permittivity there.", "definitions": "Permittivities are relative and at fixed strain, for one domain with classical ions at 0 K, and have no part from moving walls, hopping defects or carriers. a, b and c are the conventional axes of the ideal perovskite structure, as this cell deforms them. Where it shears them, values along a, b and c are along the three perpendicular directions that lie nearest to them. A mean is a third of the trace. A numerical range is for every force constant being 0.1 eV/Å² stiffer or softer, and a permittivity is given as over a value where a direction that carries a dipole is too flat to resolve. The permittivity between two fields is the change in electric displacement over the change in field, each applied to the relaxed cell. An axis's soft mode is the lowest transverse vibration that gives at least a tenth of the ions' permittivity along it, or else the one that gives most. Where several give about a tenth, a slight change in the forces can change which that is. A negative frequency is an imaginary one. A polar distortion is one that allows a polarisation which the ions on their ideal sites wouldn't, and may be only a dopant's off-centring. Shifts are from the nearest ideal sites, less the anions' mean shift. Their polarisation has no part from the electrons, and includes that of the atoms that move around a dopant or vacancy, which isn't ferroelectricity. Space groups hold within 0.012 Å, and coordinations are Hoppe's effective ones. A cell's framework is the bonds of the cations on Ti's sites, up to 1.3 times each one's mean length. The cell counts as its phase while it keeps most of the ideal framework's bonds, gains few others, and keeps roughly its shape, so it may be tilted, distorted, or rebuilt around a dopant.", "known_errors": ["Against measurements, where the first method is judged by marks that were set beforehand. In these checks alone, a cell with any polar distortion counts as having a 1/ε of 0, since none of the measured crystals is ferroelectric.", "1/ε of zirconates, hafnates, scandates and like perovskites at room temperature, in r²SCAN+rVV10, PBEsol and the LDA: 22 values are off by a mean 10%, 13% and 11%, or with signs −2.5%, −8% and −2.3% (mark 20%). That passes.", "1/ε between undoped oxides or their axes, in r²SCAN+rVV10, PBEsol and the LDA: 20 changes are off by 23%, 24% and 26% of their mean size (mark 50%); the sign is right in 20, 20 and 20 of 20 (mark 80%). That passes. Scored again afterwards, with each polar cell's own permittivity: 20 changes are off by 24%, 26% and 26% of their mean size; the sign is right in 20, 19 and 20 of 20.", "1/ε with doping or alloying, in rutile, perovskites and MgO, where Al in rutile has only a sign, in r²SCAN+rVV10, PBEsol and the LDA: 7 changes are off by 132%, 122% and 136% of their mean size (mark 50%); the sign is right in 8, 5 and 7 of 10 (mark 80%). That misses. Scored again afterwards, with each polar cell's own permittivity: 7 changes are off by 62%, 72% and 63% of their mean size; the sign is right in 8, 6 and 7 of 10.", "The permittivity in a field has no check against measurements for such oxides.", "Undoped oxides' soft modes at room temperature, in r²SCAN+rVV10, PBEsol and the LDA: 11 values are off by a mean 17%, 27% and 15%, or with signs −14%, −27% and −9% (mark 15%). That misses.", "Undoped oxides' lattice constants at room temperature, in r²SCAN+rVV10, PBEsol and the LDA: 12 values are off by a mean 0.2%, 0.3% and 1.2%, or with signs −0.2%, −0.3% and −1.2% (mark 0.5%). That passes.", "Undoped oxides' optical permittivity, which for the first method is PBEsol's on its structure, in r²SCAN+rVV10, PBEsol and the LDA: 7 values are off by a mean 15%, 16% and 15%, or with signs 15%, 16% and 15% (mark 10%). That misses.", "Undoped oxides' gaps, mostly optical ones, in HSE06, the dielectric-dependent hybrid, r²SCAN+rVV10, PBEsol and the LDA: 18 values are off by a mean 8%, 6%, 29%, 42% and 40%, or with signs −2.6%, 3.0%, −29%, −42% and −40% (mark 10%); 11 changes are off by 38%, 20%, 38%, 48% and 43% of their mean size (mark 50%); the sign is right in 10, 11, 10, 9 and 10 of 11 (mark 80%). That passes.", "Undoped SrTiO₃ is slightly ferroelectric here in r²SCAN+rVV10 and PBEsol, but not in the LDA, so a change that undoes this can raise its permittivity. The real crystal isn't polar even when cold, because of its ions' quantum motion, which is left out here.", "A ferroelectric cell's permittivity is that of one frozen domain. So a dopant or strain that makes it more polar can lower it here, and yet raise it at room temperature, by bringing the Curie point nearer. No such permittivity has a check against measurements.", "A finer k-mesh moved a soft mode's force constant by up to 0.1 eV/Å² in rutile, anatase and SrTiO₃, which is about 3% of a permittivity of 100, and 30% of one of 1,000. Equivalent axes can differ by as much. Four cases were repeated whole on finer meshes, which moved their gaps by under 1%.", "In the first 63 repeats in Quantum ESPRESSO, with other potentials, PBEsol's 1/ε differed by a median 3%. Soft crystals differed more: KTaO₃'s permittivity was about 330 here and 2,500 there, and BaO's 109 and 75.", "A doped cell is one arrangement, and not an average over them. So the arrangement, and the cell's shape, can decide the sign of a change, and of a trend with the share.", "The learned potential slightly favours polar forms. Of the first 135 cells that were searched again from another seed, two ended lower, by 1 and 4 meV per formula unit. "], "static_permittivity_along_a_b_c": {"r²SCAN+rVV10": [43.7, 40.7, 42.2], "PBEsol": [52.2, 47.4, 50.7], "LDA": [43.3, 39.5, 42.6]}, "mean_static_permittivity": {"r²SCAN+rVV10": 42.2, "PBEsol": 50.1, "LDA": 41.8}, "principal_static_permittivities": {"r²SCAN+rVV10": [37.8, 39.5, 49.2], "PBEsol": [44.9, 46.8, 58.7], "LDA": [37.7, 39.5, 48.2]}, "optical_permittivity_along_a_b_c": {"PBEsol on the r²SCAN+rVV10 structure": [4.64, 4.65, 4.62], "PBEsol": [4.64, 4.65, 4.62], "LDA": [4.66, 4.67, 4.64]}, "along a (the most polarisable axis in PBEsol)": {"static_permittivity's_numerical_range": {"r²SCAN+rVV10": [42.1, 45.4], "PBEsol": [49.8, 55.0], "LDA": [41.7, 45.1]}, "permittivity_between_fields_of_±1_MV_per_cm": {"r²SCAN+rVV10": 42.8, "PBEsol": 49.7, "LDA": 42.3}, "polarisation_gained_in_each_field_uC_per_cm2": {"r²SCAN+rVV10": [3.7, 3.7], "PBEsol": [4.31, 4.31], "LDA": [3.65, 3.65]}, "energy_stored_in_each_field_J_per_cm3": {"r²SCAN+rVV10": [1.83, 1.83], "PBEsol": [2.1, 2.1], "LDA": [1.8, 1.8]}}, "soft_mode_along_a_b_c_per_cm": {"r²SCAN+rVV10": [195, 189, 185], "PBEsol": [83, 87, 163], "LDA": [102, 187, 95]}, "its_share_of_the_ions'_permittivity": {"r²SCAN+rVV10": [0.11, 0.22, 0.17], "PBEsol": [0.2, 0.15, 0.12], "LDA": [0.1, 0.23, 0.12]}, "the_cell's_lowest_and_highest_optical_vibration_per_cm": {"PBEsol": [67, 820]}, "gap_eV": {"r²SCAN+rVV10": 3.58, "PBEsol": 3.17, "LDA": 3.19, "HSE06": 4.77, "dielectric-dependent hybrid": 5.2}, "dielectric-dependent_hybrid's_share_of_exact_exchange": 0.216, "space_group": {"r²SCAN+rVV10": "P-1", "PBEsol": "P-1", "LDA": "P-1"}, "a_b_c_A": {"r²SCAN+rVV10": [4.055, 4.057, 4.05], "PBEsol": [4.051, 4.054, 4.045], "LDA": [4.016, 4.02, 4.01]}, "angles_deg": {"r²SCAN+rVV10": [90.0, 90.0, 90.1], "PBEsol": [90.0, 90.0, 90.3], "LDA": [90.0, 90.0, 90.3]}, "volume_per_formula_unit_A3": {"r²SCAN+rVV10": 66.64, "PBEsol": 66.43, "LDA": 64.73}, "mean_polar_shift_of_Ti_along_a_b_c_A": {"r²SCAN+rVV10": [0.0, 0.0, 0.0], "PBEsol": [0.0, 0.0, 0.0], "LDA": [0.0, 0.0, 0.0]}, "mean_angle_at_the_anions_that_join_octahedra_deg": {"r²SCAN+rVV10": 159.1, "PBEsol": 157.9, "LDA": 157.0}, "what_explains_them_in_r²SCAN+rVV10": {"by_element": {"Sr": {"mean_bond_A": 2.7, "shortest_bond_A": 2.498, "coordination": 8.6, "largest_shift_A": 0.17, "mean_PBEsol_born_charge_along_a_b_c_e": [2.53, 2.54, 2.49]}, "Hf": {"mean_bond_A": 2.073, "shortest_bond_A": 2.058, "coordination": 6.0, "largest_shift_A": 0.0, "mean_PBEsol_born_charge_along_a_b_c_e": [5.83, 5.83, 5.84]}, "Ti": {"mean_bond_A": 1.987, "shortest_bond_A": 1.985, "coordination": 6.0, "largest_shift_A": 0.0, "mean_PBEsol_born_charge_along_a_b_c_e": [6.19, 6.29, 6.26]}, "O": {"largest_shift_A": 0.47, "mean_PBEsol_born_charge_along_a_b_c_e": [-2.8, -2.81, -2.79]}}, "framework's_bonds": {"ideal": 48, "lost": 0, "new": 0}, "valence_edge": {"over_the_mean_potential_at_the_oxygen_cores_eV": 121.62, "elements'_shares": {"O": 0.95}}, "conduction_edge": {"over_the_mean_potential_at_the_oxygen_cores_eV": 125.2, "elements'_shares": {"Ti": 0.72, "Hf": 0.17, "O": 0.08}}}, "changes": {"from": "perovskite SrTiO₃, stress-free", "1000 over the mean static permittivity": {"r²SCAN+rVV10": 22.2, "PBEsol": 16.9, "LDA": 22.4, "methods_agree_on_the_sign": "yes"}, "the permittivity between fields of ±1 MV/cm along the most polarisable axis": {"r²SCAN+rVV10": -196.2, "PBEsol": -217.3, "LDA": -152.7, "methods_agree_on_the_sign": "yes"}, "the gap, in eV": {"r²SCAN+rVV10": 1.2, "PBEsol": 1.05, "LDA": 1.21, "HSE06": 1.28, "dielectric-dependent hybrid": 1.78, "methods_agree_on_the_sign": "yes"}}, "r²SCAN+rVV10_structure": {"cell_A": [[8.11, -0.008, 0.002], [-0.008, 8.115, -0.003], [0.002, -0.003, 8.1]], "fractional_positions": {"Sr": "0.9942 0.0119 0.9979; 0.0131 0.9847 0.5047; 0.9905 0.5141 0.9965; 0.0162 0.4981 0.5039; 0.4838 0.0019 0.9961; 0.5095 0.9859 0.5035; 0.4869 0.5153 0.9953; 0.5058 0.4881 0.5021", "Hf": "0.2500 0.2500 0.2500; 0.2500 0.2500 0.7500; 0.2500 0.7500 0.2500; 0.7500 0.2500 0.2500; 0.7500 0.2500 0.7500; 0.7500 0.7500 0.2500; 0.7500 0.7500 0.7500", "Ti": "0.2500 0.7500 0.7500", "O": "0.2963 0.2681 0.9994; 0.0004 0.2855 0.2077; 0.2125 0.9994 0.2239; 0.2037 0.2319 0.5006; 0.0005 0.2722 0.7925; 0.2285 0.9930 0.7740; 0.2296 0.7233 0.9927; 0.0005 0.7112 0.2772; 0.2875 0.5006 0.2761; 0.2704 0.7767 0.5073; 0.0072 0.7279 0.7245; 0.2715 0.5070 0.7260; 0.7181 0.2022 0.9996; 0.4996 0.2145 0.2923; 0.7873 0.9997 0.2910; 0.7819 0.2978 0.5004; 0.4995 0.2278 0.7075; 0.7735 0.9994 0.7080; 0.7827 0.7851 0.9995; 0.4995 0.7888 0.2228; 0.7127 0.5003 0.2090; 0.7173 0.7149 0.5005; 0.4928 0.7721 0.7755; 0.7265 0.5006 0.7920"}}, "run_times": ["a search with the learned potential PET-MAD, 3 runs (20 to 40 atoms): 61 to 157 s each on 16 vCPUs (AMD EPYC).", "PBEsol relaxation in VASP, 2 runs (40 atoms): 137 to 742 s each on 32 vCPUs (AMD EPYC, Intel Xeon).", "PBEsol forces on displaced atoms in VASP, 8 runs (40 atoms): 1,742 to 3,103 s each on 32 vCPUs (AMD EPYC, Intel Xeon).", "r²SCAN+rVV10 relaxation in VASP (40 atoms): 1,016 s on 32 vCPUs (Intel Xeon).", "PBEsol permittivity and Born charges by perturbation theory in VASP, 2 runs (40 atoms): 1,055 to 1,592 s each on 32 vCPUs (AMD EPYC).", "r²SCAN+rVV10 forces on displaced atoms in VASP, 9 runs (40 atoms): 630 to 2,689 s each on 32 vCPUs (AMD EPYC, Intel Xeon).", "r²SCAN+rVV10 relaxation under constant forces in VASP, 2 runs (40 atoms): 1,080 to 1,455 s each on 32 vCPUs (AMD EPYC).", "r²SCAN+rVV10 levels on a fine mesh in VASP (40 atoms): 889 s on 32 vCPUs (AMD EPYC).", "PBEsol relaxation under constant forces in VASP (40 atoms): 427 s on 32 vCPUs (Intel Xeon).", "PBEsol levels on a fine mesh in VASP, 2 runs (40 atoms): 942 to 2,165 s each on 32 vCPUs (Intel Xeon).", "LDA relaxation in VASP (40 atoms): 531 s on 32 vCPUs (AMD EPYC).", "LDA forces on displaced atoms in VASP, 4 runs (40 atoms): 427 to 1,224 s each on 32 vCPUs (AMD EPYC).", "LDA permittivity and Born charges by perturbation theory in VASP (40 atoms): 1,665 s on 32 vCPUs (AMD EPYC).", "LDA relaxation under constant forces in VASP (40 atoms): 352 s on 32 vCPUs (AMD EPYC).", "LDA levels on a fine mesh in VASP (40 atoms): 730 s on 32 vCPUs (AMD EPYC).", "HSE06 single point in VASP, 3 runs (20 to 40 atoms): 371 to 1,411 s each on 32 vCPUs (AMD EPYC).", "dielectric-dependent hybrid single point in VASP (40 atoms): 1,440 s on 32 vCPUs (AMD EPYC).", "PBEsol relaxation in VASP, 4 runs (20 atoms): 121 to 316 s each on 16 vCPUs (AMD EPYC, Intel Xeon).", "PBEsol forces on displaced atoms in VASP, 4 runs (20 atoms): 451 to 1,289 s each on 16 vCPUs (AMD EPYC, Intel Xeon).", "r²SCAN+rVV10 relaxation in VASP, 3 runs (20 atoms): 293 to 1,237 s each on 16 vCPUs (AMD EPYC).", "PBEsol permittivity and Born charges by perturbation theory in VASP, 2 runs (20 atoms): 544 to 1,308 s each on 16 vCPUs (AMD EPYC).", "r²SCAN+rVV10 forces on displaced atoms in VASP, 5 runs (20 atoms): 593 to 840 s each on 16 vCPUs (AMD EPYC).", "LDA relaxation in VASP, 2 runs (20 atoms): 301 to 856 s each on 16 vCPUs (AMD EPYC).", "LDA forces on displaced atoms in VASP, 5 runs (20 atoms): 120 to 584 s each on 16 vCPUs (AMD EPYC).", "PBEsol levels on a fine mesh in VASP, 2 runs (20 atoms): 176 to 229 s each on 16 vCPUs (AMD EPYC)."]}